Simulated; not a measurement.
{"formula": "Bi2O3", "space_group": "Fdd2", "property": "band gap", "method": {"name": "HSE06, without phonons or spin–orbit coupling, but for the values that name the coupling", "program": "dft", "known_error": "In our tests on 56 compounds of Tl, Pb or Bi, HSE06 without spin–orbit coupling missed the measured gap by 0.5 eV on average, and was usually too wide."}, "notes": ["HSE06's band edges were sought on its k-mesh, at points where the ground state's bands lie at or near their edges, and where its own levels pointed to a narrower gap. So a place that symmetry doesn't fix is usually taken from those bands, and is only rough.", "The change that spin–orbit coupling makes to the gap is from HSE06 made self-consistent with it.", "In our tests on 16 gaps under 4 eV, HSE06 with the coupling was 0.2 eV narrower than measured on average, and it can be 1 eV narrower in an ionic crystal.", "Coordinates of k are in the reciprocal axes of the conventional cell."], "structure": {"cell": {"a": 8.197, "b": 9.986, "c": 8.653}, "sites": [["Bi", "16b", 0.0257, 0.2089, 0], ["O", "8a", 0, 0, 0.1175], ["O", "16b", 0.0354, 0.135, 0.7618]], "relaxed_in": "r²SCAN", "starting_structure": "a calculated one from the Alexandria database"}, "values": {"band_gap_eV": 2.93, "gap_type": "indirect", "valence_top_at": "Γ", "conduction_bottom_at": "near k = (0.27, 1, 0.35)", "least_direct_gap_eV": 3.44, "least_direct_gap_at": "near k = (0, 0.67, 0)", "band_gap_with_spin_orbit_eV": 2.52, "least_direct_gap_with_spin_orbit_eV": 2.75}, "measured": ["Measured on Bi2O3 (α, monoclinic, P21/c): band gap 2.8 eV.", "Measured on Bi2O3 (β, tetragonal, P-421c): band gap 2.58 eV.", "Measured on Bi2O3 (α, monoclinic, P21/c): band gap 2.85 eV."], "ground_state": {"method": "r²SCAN", "program": "dft", "energy_above_hull_meV_per_atom": 151, "band_gap_eV": 2.31, "band_gap_with_spin_orbit_eV": 1.94, "magnetic_order": "none"}, "notes_on_the_results": {"notes": ["The remaining notes are on the crystal's structure and ground state.", "The crystal lies 151 meV per atom above another structure of this formula, a measured one (COD 1526458) in space group P2_1/c."]}, "run_times": {"this_property": ["HSE06 single point with band energies, 2 runs (10 atoms): 10 s (3×3×3 k-mesh, bands at 2 k-points) and 24 s (4×4×4 k-mesh, bands at 3 k-points) on 16 vCPUs (Intel Xeon).", "HSE06+SOC single point with band energies (10 atoms, 3×3×3 k-mesh, bands at 2 k-points): 65 s on 16 vCPUs (AMD EPYC).", "Together these used 26 vCPU-minutes."]}}